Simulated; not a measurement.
{"formula": "Ca2Ni4As3P", "space_group": "P-4m2", "property": "optical response and colour of a metal", "method": {"name": "r²SCAN", "program": "dft", "known_error": "In our tests on 21 metals, its reflectance near 633 nm missed the measured one by 4 percentage points in the median, but by 19 to 28 in copper, TiN and AuAl₂, and in an earlier test by 38 in VN."}, "notes": ["The spectrum is that of independent particles, without local fields or spin–orbit coupling. The free electrons' damping isn't calculated, but taken as 0.1 eV. The transitions between bands are smeared by 0.1 eV, and their lifetimes, which would smooth peaks and dips, are left out.", "A reflectance is a flat surface's at normal incidence, and the colour is that of its mirror reflection in daylight. They and ε are means over polarisations. The film is free-standing and has that mean ε, and the sunlight is AM1.5G. The sphere is far smaller than the wavelength, and a value for a range is a mean over photon energy. The dip is the lowest clear local minimum from 390 to 750 nm, and its place is only rough.", "The lowest plasmon is taken as the first energy at which ε₁ rises through zero with an ε₂ under 2, or under 5 if that zero is sharp. The strongest peak of energy loss can lie far higher. Over 8 eV ε₁ often grazes zero, so the plasmon can be many eV wide, and another zero could have counted. Its energy hasn't been tested against measurement."], "structure": {"cell": {"a": 4.08, "c": 9.451}, "sites": [["Ca", "2g", 0, 0.5, 0.2533], ["Ni", "1a", 0, 0, 0], ["Ni", "1b", 0.5, 0.5, 0], ["Ni", "2g", 0, 0.5, 0.6148], ["As", "1c", 0.5, 0.5, 0.5], ["As", "2g", 0, 0.5, 0.8662], ["P", "1d", 0, 0, 0.5]], "relaxed_in": "r²SCAN", "starting_structure": "a calculated one from the Alexandria database"}, "values": {"unscreened_plasma_energy_of_free_electrons_eV": 3.89, "least_unscreened_plasma_energy_over_polarisations_eV": 3.11, "polarisation_of_plasmon_and_onset": "across c", "lowest_plasmon_eV": 17.56, "interband_onset_eV": null, "reflectance_percent": {"450 nm": 31, "550 nm": 44, "633 nm": 56, "650 nm": 58}, "permittivity_at_633_nm": {"ε1": -5.3, "ε2": 9.7}, "dip_in_reflectance": {"wavelength_nm": 440, "reflectance_percent": 30}, "interband_ε2": {"0.5 eV": 58, "0.75 eV": 44, "1 eV": 32, "1.25 eV": 23, "1.5 eV": 15, "2 eV": 9.1, "3 eV": 7.6, "5 eV": 9.0}, "plasmonic_quality_−ε1/ε2_at_633_nm": 0.54, "colour_CIELAB": {"L*": 73, "a*": 4, "b*": 16, "C*": 16}, "sunlight_absorbed_by_an_opaque_piece_percent": 42, "daylight_through_a_10_nm_film_percent": 45, "width_of_hyperbolic_range_eV": 0.0, "absorption_of_a_small_sphere_in_water_um2_per_um3": {"400 to 700 nm": 26, "700 to 1350 nm": 6.5}, "mean_interband_ε2_from_800_to_2500_nm": 33}, "ground_state": {"method": "r²SCAN", "program": "dft", "energy_above_hull_meV_per_atom": 38, "magnetic_order": "none"}, "notes_on_the_results": {"notes": ["The free electrons' plasma energy is 3.89 eV (4.2 across c and 3.1 along c). The plasmon is given for light polarised across c, where the crystal conducts best. That polarisation's ε₁ first rises through zero at 2.67 eV, but with an ε₂ of 7.7 that is too damped to count as a plasmon. The lowest zero that is sharp, or has little loss, is the plasmon at 17.56 eV.", "Up to 8 eV, the mean ε₂ of the transitions between bands has local peaks of 9.5 at 4.8 eV and 9.3 at 7.0 eV. For light polarised across c, the ε₂ of the transitions between bands is already over 1 at 0.3 eV, the lowest energy that is looked at, so no onset is given. A clear window, in which it stays under 1 just above the plasmon, is looked for only where the plasmon lies under 5 eV.", "Between 0.5 and 5 eV, a small sphere of it in water absorbs with its most prominent peak at 2.55 eV, where its cross-section for each volume is 31 μm² per μm³ and ε is 0.29 + 5.1i for the polarisation that absorbs most. By 5 eV that cross-section has risen further, to 50. The sphere's plasmon needs ε₁ near −3.5 and a small ε₂.", "From 6.92 eV to 7.10 eV, ε₁ is negative for one polarisation and positive for another, and that is the widest of several such stretches. But to count as hyperbolic it has to be larger in size than ε₂ in both, and no such range is 0.05 eV wide. Within that stretch it comes nearest at 7.01 eV, where ε is −1.1 + 9.0i across c and 1.2 + 10i along c."]}, "run_times": {"this_property": ["r²SCAN single point with independent-particle optics (10 atoms, 384 k-points, 192-point k-mesh for the optics, 151 bands, k·p interpolation between the k-points): 1.9 min on 4 vCPUs (AMD EPYC)."]}}